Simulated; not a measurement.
{"material": "amorphous P₁₁Ge₆Te₈₃", "family": "selector and phase-change alloys", "design": {"base": "Te", "second": "Ge", "second_percent": 6, "third": "P", "third_percent": 11, "fourth": null, "fourth_percent": 0}, "nominal_atomic_percent": {"Ge": 6.0, "P": 11.0, "Te": 83.0}, "method": "One cell of this glass, which learned potentials quenched from the melt and DFT then relaxed. One cell's values scatter about the glass's. The melts were cooled under a load, which was chosen to bring six trial glasses near their measured densities. So fast a quench leaves more disorder than a real glass has, and the composition may really crystallise or unmix. VASP then calculated the cells in r²SCAN+rVV10 at one k-point, without spin. A cell counts as relaxed if no force is over 0.15 eV/Å. A learned potential proposes how the ions follow a strain or a field, and directions in which it slides are pinned. That can leave one cell's modulus a fifth too high. The moduli are Voigt's averages, an upper bound. Neighbours are counted within 0.4 Å of the sum of their covalent radii but not across four-membered rings, and their means are over the atoms. The mean bond length averages each kind of bond's median. The formation energy is from the elements' crystals and molecules, whose runs had their own cutoff and k-meshes, with no correction. The electrons' responses are plain r²SCAN's. The spectrum is of independent electrons on a finer mesh, with the empty bands raised by HSE06's shift. Tauc's line is fitted where α is 100,000 to 400,000 per cm. The index is at 1550 nm, from that spectrum alone. The index leaves out the defects' absorption, below the Tauc gap or under 0.25 eV in r²SCAN. A nearly gapless cell's index can be a fifth from the others'.", "check_against_measurements": {"summary": "Against measurements on chalcogenide films and glasses, this method's mean error, and its root-mean-square error in a change, were: density 3% low and 4% (32 cases, and 1 with no value); Young's modulus 14% low and 20% (32 cases); index 7% high and 11% (18 cases); dielectric constant κ 4% high and 24% (8 cases, and 2 with no value); Tauc gap 22% low and 29% (27 cases). Over amorphous materials of all sorts, they were 1% high and 2% for 50 bond lengths, and 1% high and 13% for 53 coordination numbers. Between like materials the Tauc gap did no better than predicting no change. There were too few cases to judge dielectric constant κ. No formation energy or thermal conductivity was compared.", "properties": {"density": {"bar": "met", "least_change_taken_as_resolved": "10%"}, "Young's modulus": {"bar": "missed, with an error in a change of 20%, against a bar of 13% and 44% for predicting no change", "least_change_taken_as_resolved": "22%"}, "refractive index": {"bar": "missed, with an error in a change of 11%, against a bar of 3.5% and 22% for predicting no change", "least_change_taken_as_resolved": "13%"}, "mean bond length": {"bar": "missed, with an error in a change of 2.7% among films, against a bar of 2% and 22% for predicting no change", "least_change_taken_as_resolved": "4%"}, "mean coordination number": {"bar": "missed, with an error in a change of 13% (15% among films), against a bar of 10% and 69% for predicting no change", "least_change_taken_as_resolved": "17%"}}, "failed": {"Tauc gap, between like materials": "an error in a change of 29%, against a bar of 9% and 24% for predicting no change"}}, "atoms_in_the_cell": {"Ge": 6, "P": 10, "Te": 81}, "density_g_per_cm3": 5.492, "youngs_modulus_gpa": 20.259, "mean_coordination": 2.454, "mean_bond_length_angstrom": 2.742, "formation_energy_ev_per_atom": 0.132, "refractive_index": 5.079, "tauc_gap_ev": 0.459, "bulk_modulus_gpa": 15.277, "shear_modulus_gpa": 7.92, "hse06_gap_between_levels_at_gamma_ev": 0.364, "failures": ["It gave no response to a field. Its gap in r²SCAN is under 0.25 eV, which is too narrow for a finite field."], "structure_from_the_learned_potential": {"cubic_cell_side_angstrom": 14.814, "positions_angstrom": {"Ge": [[9.476, 7.762, 11.79], [10.609, 9.349, 14.719], [10.917, 12.876, 0.977], [5.964, 6.343, 3.301], [0.654, 9.516, 4.566], [8.685, 0.824, 1.732]], "P": [[14.194, 14.109, 5.61], [1.52, 13.035, 1.952], [2.179, 12.811, 4.093], [14.793, 14.453, 2.753], [9.576, 2.837, 9.578], [13.625, 12.862, 3.894], [1.244, 14.777, 4.653], [3.69, 12.787, 9.247], [8.76, 4.695, 10.431], [14.757, 11.493, 1.612]], "Te": [[2.032, 6.114, 3.111], [6.496, 2.362, 4.241], [8.219, 4.53, 1.438], [6.43, 10.793, 11.513], [9.737, 10.153, 10.496], [3.167, 4.261, 0.083], [3.372, 1.88, 13.346], [6.279, 1.749, 9.91], [2.984, 14.725, 7.827], [4.624, 8.548, 0.149], [7.018, 14.336, 11.509], [4.191, 8.498, 3.559], [11.061, 4.171, 6.166], [0.022, 3.762, 3.064], [5.466, 8.269, 12.24], [0.477, 1.52, 10.141], [14.02, 5.356, 6.542], [11.013, 12.118, 7.402], [12.222, 3.039, 11.968], [2.554, 11.701, 13.122], [1.328, 7.178, 5.767], [10.297, 0.49, 14.588], [4.379, 14.682, 1.284], [11.223, 13.301, 3.671], [4.248, 4.439, 4.068], [8.415, 8.727, 8.202], [5.606, 0.76, 7.357], [12.442, 1.901, 2.861], [8.75, 2.939, 7.209], [9.564, 2.388, 3.648], [0.9, 0.885, 14.48], [14.467, 4.696, 0.06], [7.429, 6.517, 5.538], [13.598, 7.788, 1.905], [9.882, 14.376, 11.202], [4.048, 6.52, 8.453], [7.434, 11.784, 13.979], [8.635, 11.261, 6.194], [7.914, 13.243, 2.46], [2.048, 9.941, 9.119], [9.81, 14.4, 8.411], [8.546, 8.78, 3.256], [6.308, 10.358, 3.712], [10.397, 6.444, 9.621], [6.544, 2.628, 13.05], [1.249, 3.335, 7.024], [11.854, 9.946, 2.122], [12.822, 1.459, 5.733], [7.996, 13.871, 5.172], [3.614, 5.67, 12.429], [6.323, 5.028, 7.617], [11.837, 7.629, 13.191], [5.781, 9.594, 8.619], [14.493, 13.043, 7.873], [14.316, 14.603, 12.089], [11.995, 3.567, 9.185], [11.69, 6.079, 3.065], [9.799, 4.312, 12.717], [11.767, 4.262, 0.654], [6.935, 5.278, 13.855], [6.387, 2.218, 1.355], [4.585, 11.311, 0.369], [3.883, 13.854, 11.593], [12.976, 9.929, 5.515], [0.867, 9.77, 0.074], [2.619, 4.313, 9.228], [12.688, 9.269, 9.38], [5.888, 12.41, 8.022], [13.001, 0.585, 8.822], [0.476, 12.133, 10.894], [0.321, 7.814, 8.697], [1.488, 7.415, 12.409], [14.364, 5.325, 12.058], [2.046, 11.006, 6.421], [8.333, 8.238, 0.535], [10.243, 11.483, 13.201], [13.55, 9.711, 12.013], [4.558, 13.557, 3.873], [13.475, 13.099, 0.153], [2.134, 2.085, 2.123], [11.761, 7.476, 5.809]]}}, "structure_relaxed_by_dft": {"cubic_cell_side_angstrom": 14.964, "positions_angstrom": {"Ge": [[9.589, 7.845, 12.058], [10.799, 9.594, 14.808], [11.016, 13.007, 1.022], [5.959, 6.035, 3.658], [0.367, 9.588, 4.677], [8.852, 0.846, 1.846]], "P": [[14.452, 14.184, 5.689], [1.535, 13.286, 1.901], [2.27, 12.873, 3.996], [14.951, 14.58, 2.86], [9.595, 3.012, 9.805], [13.84, 12.95, 3.999], [1.357, 14.799, 4.672], [3.668, 12.832, 9.287], [8.854, 4.925, 10.571], [14.936, 11.717, 1.556]], "Te": [[1.959, 6.137, 3.301], [6.564, 2.407, 4.4], [7.801, 4.979, 1.861], [6.537, 10.939, 11.562], [9.523, 10.236, 10.697], [3.121, 4.249, 0.047], [3.476, 2.042, 13.342], [6.275, 1.854, 9.793], [2.778, 14.746, 7.9], [4.782, 8.587, 14.818], [7.153, 14.629, 11.381], [4.378, 8.143, 3.241], [11.175, 4.105, 6.32], [0.05, 3.712, 3.06], [5.43, 8.381, 12.073], [0.5, 1.673, 10.368], [14.222, 5.212, 6.61], [11.265, 12.173, 7.456], [12.238, 3.125, 12.218], [2.537, 11.776, 13.242], [1.154, 7.231, 5.91], [10.361, 0.501, 14.752], [4.551, 14.813, 1.262], [11.433, 13.444, 3.733], [4.259, 4.163, 4.25], [8.387, 8.583, 8.609], [5.347, 0.775, 7.382], [12.62, 1.663, 2.872], [8.863, 2.964, 7.385], [9.94, 2.346, 3.725], [1.075, 0.882, 14.547], [14.535, 4.782, 0.045], [7.58, 6.648, 5.662], [13.714, 7.899, 2.0], [10.019, 14.68, 11.175], [4.147, 6.687, 8.442], [7.553, 11.999, 14.057], [8.865, 11.351, 6.266], [8.076, 13.373, 2.568], [2.003, 9.992, 9.214], [10.123, 14.577, 8.396], [8.691, 8.858, 3.13], [6.395, 10.286, 3.516], [10.502, 6.688, 9.777], [6.598, 2.857, 13.29], [1.419, 3.374, 7.088], [11.986, 10.1, 2.141], [13.137, 1.4, 5.827], [8.115, 13.857, 5.353], [3.678, 5.729, 12.512], [6.424, 5.164, 7.671], [12.028, 7.857, 13.287], [5.807, 9.855, 8.697], [14.714, 13.184, 8.051], [14.403, 14.872, 12.26], [12.058, 3.503, 9.425], [11.949, 6.088, 3.141], [9.874, 4.521, 12.871], [11.916, 4.178, 0.605], [6.843, 5.454, 14.227], [6.406, 2.203, 1.555], [4.657, 11.364, 0.19], [4.007, 13.934, 11.534], [12.803, 9.877, 5.569], [0.939, 10.027, 0.002], [2.66, 4.511, 9.277], [12.965, 9.514, 9.34], [5.851, 12.608, 8.024], [13.282, 0.598, 8.911], [0.388, 12.403, 11.022], [0.238, 7.835, 8.929], [1.468, 7.352, 12.634], [14.456, 5.368, 12.146], [2.06, 10.842, 6.515], [8.503, 8.477, 0.387], [10.338, 11.738, 13.277], [13.588, 10.081, 12.005], [4.667, 13.567, 3.769], [13.599, 13.346, 0.171], [2.177, 2.077, 2.113], [11.779, 7.265, 5.899]]}}, "run_times": ["melt and quench on a learned NEP in LAMMPS, and an anneal on PET-MAD-S 1.6, 6 runs (97 to 104 atoms): 768 to 902 s each on 4 vCPUs (AMD EPYC).", "r²SCAN+rVV10 relaxation in VASP, 6 runs (97 to 104 atoms): 1,211 to 4,427 s each on 16 vCPUs (AMD EPYC, Intel Xeon).", "a step, with no result, 4 runs: 92 to 190 s each on 16 vCPUs (AMD EPYC, Intel Xeon).", "r²SCAN+rVV10 elastic constants in VASP, 6 runs (97 to 104 atoms): 1,507 to 2,444 s each on 16 vCPUs (AMD EPYC, Intel Xeon).", "HSE06 levels in VASP, 4 runs (97 to 104 atoms): 173 to 297 s each on 16 vCPUs (AMD EPYC).", "r²SCAN optical spectrum in VASP, 4 runs (97 to 104 atoms): 536 to 1,038 s each on 16 vCPUs (AMD EPYC)."]}